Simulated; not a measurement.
{"formula": "Zr0.938Mn0.062O2", "space_group": "P2_1/c", "property": "random alloy", "of": {"alloy": "Zr1-xMnxO2", "x": 0.062}, "method": {"name": "r²SCAN on a special quasirandom cell of 48 atoms, at 0 K and without the entropy of mixing; the gap is HSE06's without spin–orbit coupling, from that cell's highest filled level to its lowest empty one", "program": "The DFT code, and icet 4.0 for the arrangement", "known_error": "In our tests on 44 magnetic insulators of 3d metals, HSE06 missed the measured gap, mostly an edge of absorption, by 0.7 eV on average, and was usually too wide."}, "notes": ["The gap is that of one small arrangement, whose outermost levels may lie on a few atoms, so it can differ in a larger cell.", "In our tests two codes' mixing energies differed by up to 1.3 meV per atom, which here would be 0.07 eV in the interaction parameter.", "Without a U, r²SCAN's gap in a compound with moments on an open d shell can be several times too narrow, or missing.", "r²SCAN can choose the wrong magnetic order for an end member, or give one to a crystal that really has none.", "The cell holds a single Mn atom, so it shows an isolated impurity and no clusters.", "The distances are means over each shared site's 7 nearest atoms."], "values": {"band_gap_eV": 3.22, "mixing_energy_meV_per_atom": 23.1, "interaction_parameter_eV_per_shared_site": 1.182, "formation_energy_eV_per_atom": -3.61, "net_spin_moment_μB_per_atom": 0.06, "mean_sizes_of_spin_moments_in_atomic_spheres_μB": {"Mn": 2.53}, "density_g_per_cm3": 5.73, "volume_Å3_per_atom": 11.68, "volume_above_vegards_law_percent": 0.5, "mean_nearest_neighbour_distances_Å": {"Zr–O": 2.16, "Mn–O": 2.1}}, "structure": {"cell": {"a": 5.138, "b": 5.172, "c": 5.341, "beta": 98.86}, "sites": [[{"Zr": 0.938, "Mn": 0.062}, "4e", 0.2257, 0.0398, 0.2923], ["O", "4e", 0.052, 0.7452, 0.5299], ["O", "4e", 0.4337, 0.1779, 0.6456]], "relaxed_in": "r²SCAN", "starting_structure": "one between the relaxed ZrO2 and MnO2, both begun in the structure of ZrO2, which is a measured one from the Crystallography Open Database"}, "ground_state": {"method": "r²SCAN", "program": "dft", "energy_above_hull_meV_per_atom": 23}, "notes_on_the_results": {"notes": ["MnO2 relaxes far from this structure, into space group Pbcn, and the mixing energy and Vegard's law are taken from that form.", "The cell's spins were started in the antiferromagnetic order that was found for MnO2. No other start was tried, so a lower state may exist, and a real alloy's spins may be disordered. The mixing energy is taken from each end member's own lowest state, which for ZrO2 has no moments.", "One atom has most of the cell's spin, so the net moment is an isolated impurity's, and tells of no order.", "The structure is the supercell's average, in ZrO2's symmetry, and the atoms lie up to 0.31 Å from its sites. A learned potential took the relaxation's first steps, and DFT finished it.", "The formation energy is relative to ω-Zr (lower in r²SCAN than its usual form), antiferromagnetic δ-Mn (lower in r²SCAN than its usual form) and O₂ molecules."]}, "run_times": {"this_property": ["r²SCAN single point, 2 runs (12 atoms): 11 s (72 k-points, spin-polarised) and 20 s (280 k-points) on 4 vCPUs (Intel Xeon).", "r²SCAN relaxation (12 atoms, 72 k-points, 5 steps): 11 s on 4 vCPUs (Intel Xeon).", "r²SCAN single point with band energies (12 atoms, 72 k-points, bands at 148 k-points): 6 s on 16 vCPUs (Intel Xeon).", "r²SCAN single point with band energies, 2 runs (12 atoms, 72 k-points): 5 s (bands at 31 k-points) and 10 s (bands at 10 k-points) on 4 vCPUs (Intel Xeon).", "The learned potential PET-OMat, first guess at the structure, which DFT may not use (12 atoms): 11 s on 4 vCPUs (AMD EPYC).", "r²SCAN single point, 19 runs: from 6 s (12 atoms, 120 k-points, light settings) to 21 s (24 atoms, 64 k-points, spin-polarised, light settings) on 4 vCPUs (AMD EPYC), summing to 4.3 min.", "r²SCAN single point, 14 runs (spin-polarised): from 6 s (24 atoms, 54 k-points, light settings) to 94 s (48 atoms, 80 k-points) on 16 vCPUs (AMD EPYC), summing to 3.5 min.", "r²SCAN relaxation, 11 runs (spin-polarised): from 7 s (12 atoms, 90 k-points, 2 steps) to 77 s (48 atoms, 36 k-points, 5 steps) on 16 vCPUs (AMD EPYC), summing to 3.7 min.", "r²SCAN single point with band energies, 9 runs (spin-polarised): from 8 s (12 atoms, 392 k-points, bands at 10 k-points) to 3.5 min (48 atoms, 80 k-points, bands at 98 k-points) on 16 vCPUs (AMD EPYC), summing to 9.1 min.", "The learned potential PET-OMat, relaxations of the shaken end members, with the choice of their supercell (48 atoms): 29 s on 4 vCPUs (AMD EPYC).", "icet and the learned potential PET-OMat, search for a special quasirandom structure, and its relaxation to start DFT from (48 atoms): 33 s on 4 vCPUs (AMD EPYC).", "HSE06 single point with band energies (48 atoms, 18 k-points, bands at 4 k-points, spin-polarised): 2.4 min on 32 vCPUs (AMD EPYC).", "Together these used 6.0 vCPU-hours.", "Its runs, timed or not, include those on its pure end members."]}}